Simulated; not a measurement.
{"formula": "BaPb2MnSe4", "space_group": "Cmcm", "property": "magnetic ground state among collinear orders", "method": {"name": "r²SCAN+rVV10", "program": "dft", "known_error": "On insulators without a U in our tests, it told rightly whether a magnet has a net moment or is an antiferromagnet in 124 of 135, missed measured ordered moments by 0.4 μB on average, and gave an order to 9 of 22 that really have none. Its competing phases and elements may have used any of our builds. Put on one zero, their energies agreed within 0.13 meV per atom in nine of ten, but about one magnetic run in fifty ended in another state."}, "notes": ["The moments are spins alone, and a site's is that within a sphere whose radius is about 0.4 of its atom's shortest bond.", "A label such as Se3 counts that element's sites, in the structure's order.", "The values with spin–orbit coupling rest on a further run, with no atom moved and the spins started along c. All the others leave it out.", "Without spin–orbit coupling, the gap in r²SCAN+rVV10 of a compound of Pb, Bi or Po can be far wider than the real one, as it is in PbTe and Bi₂Te₃.", "With spin–orbit coupling a gap in r²SCAN+rVV10 is usually too narrow, so it needn't be nearer the real one than the gap without."], "caution": "Some of these results are doubtful; see the notes after them.", "structure": {"cell": {"a": 4.312, "b": 14.473, "c": 15.049}, "sites": [["Ba", "4c", 0, 0.111, 0.25], ["Pb", "8f", 0, 0.3683, 0.0499], ["Mn", "4c", 0, 0.8413, 0.25], ["Se", "4a", 0, 0, 0], ["Se", "4c", 0, 0.4362, 0.25], ["Se", "8f", 0, 0.2726, 0.6252]], "relaxed_in": "r²SCAN+rVV10", "starting_structure": "a calculated one from the Alexandria database"}, "values": {"magnetic_order": "antiferromagnetic", "kind_of_order_is_decided_in_this_method": true, "net_moment_μB_per_formula_unit": 0.0, "site_moments_μB": {"Mn": [4.18, -4.18], "Se3": [0.03, -0.03]}, "with_spin_orbit": {"sizes_of_spin_moments_μB": {"Mn": 4.18}}, "without_it_on_the_same_k_points": {"sizes_of_spin_moments_μB": {"Mn": 4.18}}, "list_of_orders": [{"order": "the ground state's order (spins opposed in all of the Mn–Mn pairs at 4.32 Å, half at 7.56 Å and half at 8.25 Å)", "energy_meV_per_magnetic_atom": -41}, {"order": "spins opposed in none of the Mn–Mn pairs at 4.32 Å, all at 7.56 Å and all at 8.25 Å", "energy_meV_per_magnetic_atom": -3.9}, {"order": "spins opposed in none of the Mn–Mn pairs at 4.32 Å, all at 7.56 Å and half at 8.25 Å", "energy_meV_per_magnetic_atom": -3.8}, {"order": "spins opposed in none of the Mn–Mn pairs at 4.32 Å, all at 7.56 Å and none at 8.25 Å", "energy_meV_per_magnetic_atom": -2.8}, {"order": "parallel spins", "energy_meV_per_magnetic_atom": 0}]}, "ground_state": {"method": "r²SCAN+rVV10", "program": "dft", "energy_above_hull_meV_per_atom": 49}, "notes_on_the_results": {"notes": ["By their coarse meshes of k-points, the list's energies can be several meV off.", "Spins are opposed in all of the Mn–Mn pairs at 4.31 Å. The spins form (110) layers 1.3 to 2.8 Å apart, two up and two down.", "This is the lowest state found from seven collinear starts. The list's distances and energies, per Mn, are from rougher runs with fewer k-points, on the structure relaxed from parallel spins. With the two compared states relaxed and with the full k-points, this state lies 42 meV per Mn below parallel spins. The list leaves out further states, from −2.0 up.", "The ground state's band edges weren't searched for again with spin–orbit coupling, so its gap with that may be too wide."]}}